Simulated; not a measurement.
{"formula": "SrZrWO6", "space_group": "P-31c", "property": "orbital make-up of the electronic states", "method": {"name": "r²SCAN, with Löwdin's projections of the states", "program": "our DFT code", "known_error": "In our tests on 61 crystals, our DFT code and VASP agreed within 0.05 eV on a centre and 1 point on a share nine times in ten, but another choice of orbitals often changes a share by 10 to 60% of itself, and typically moves a centre by 0.1 eV, or by 0.3 for an early metal's d and 0.7 for a metal's p."}, "notes": ["Our DFT code projects the states on free atoms' orbitals, made orthogonal by Löwdin's method, and our own script averages over energy, so counts and shares are approximate.", "A shell's centre is the mean energy of the middle 80% of its filled states, over all its element's atoms, and its marks are the means around their 10% and 90% points. Its count includes its share of the bonds, so a formally empty shell has one too.", "What a shell has below the lowest energy that is counted, as in the 2s bands of N, O and F, is left out, so its count can be short.", "Energies are from the valence-band top, and states are counted down to −12 eV. A shell may have gaps between its marks, so its centre is a mean and needn't be a level. Weight in a distant band can pull a mark far out, and the centre too.", "The shares of the highest filled and the lowest empty state are means over any states that are degenerate with them. Those within 0.3 eV can differ, since a flatter band nearby can outweigh that state.", "The rest of the states lies in shells that aren't named, such as most elements' outer s, or in no orbital, as between the atoms. Most metals' empty p shells aren't projected on, so their neighbours' counts and shares take in part of that weight.", "The empty d shell of Sr is projected on for the shares, and not for the counts.", "The d shell of Sr is wide enough to take in part of the neighbours' states, so its weight in the filled states can be too high.", "These states are calculated without spin–orbit coupling, which would split W 5d.", "The remaining notes are on the crystal's structure and ground state.", "In a wide-gap oxide of Ti, V, Nb, Ta, Mo or W, the gap in r²SCAN is typically 0 to 15% below the measured edge of absorption, by our tests."], "structure": {"cell": {"a": 5.379, "c": 10.501}, "sites": [["Sr", "2b", 0, 0, 0], ["Zr", "2c", "1/3", "2/3", 0.25], ["W", "2d", "2/3", "1/3", 0.25], ["O", "12i", 0.0231, 0.3895, 0.6465]], "relaxed_in": "r²SCAN", "starting_structure": "a calculated one from the Alexandria database"}, "values": {"filled_shells": {"Zr 4d": {"electrons_per_atom": 1.7, "centre_eV": -2.86, "lower_mark_eV": -4.3, "upper_mark_eV": -1.0}, "W 5d": {"electrons_per_atom": 3.0, "centre_eV": -3.95, "lower_mark_eV": -4.4, "upper_mark_eV": -2.8}, "O 2p": {"electrons_per_atom": 4.9, "centre_eV": -1.83, "lower_mark_eV": -4.1, "upper_mark_eV": -0.3}}, "shares_within_0.3_eV_of_the_valence_band_top_percent": {"O 2p": 96, "Sr 4d": 1, "Zr 4d": 1, "the rest": 2}, "shares_within_0.3_eV_of_the_conduction_band_bottom_percent": {"W 5d": 61, "O 2p": 24, "Zr 4d": 8, "Sr 4d": 3, "the rest": 4}, "shares_of_the_highest_filled_state_percent": {"O 2p": 98, "the rest": 2}, "shares_of_the_lowest_empty_state_percent": {"W 5d": 67, "O 2p": 16, "Zr 4d": 7, "Sr 4d": 6, "the rest": 3}}, "ground_state": {"method": "r²SCAN", "program": "our DFT code", "energy_above_hull_meV_per_atom": 105, "magnetic_order": "none"}, "run_times": {"this_property": ["Our DFT code, r²SCAN single point with density of states, 2 runs (18 atoms, 108 k-points, 864-point k-mesh for the density of states): 20 to 21 s each on 16 vCPUs (AMD EPYC).", "Of these, the runs added for the analysis of the shells (methods run: r²SCAN) used 5.6 vCPU-minutes.", "Of these, the runs added for the analysis of the band edges (methods run: r²SCAN) used 5.3 vCPU-minutes.", "A calculation may also rest on runs that weren't added for it."]}}